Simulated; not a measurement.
{"formula": "Mg2Hf2Ir3", "space_group": "R-3m", "property": "plasma frequency and Fermi velocity", "method": {"name": "r²SCAN", "program": "The DFT code and BoltzTraP2 26.3.1", "known_error": "In our tests on 28 metals, its plasma frequencies missed the measured ones by 13% in the median and were mostly too high, most of all in the magnets Fe and FeSn, at 1.7 and 2.6 times the measured."}, "notes": ["BoltzTraP2 interpolated the bands from 512 irreducible k-points. The sums over the Fermi surface are at 300 K, without spin–orbit coupling. The plasma frequency is Drude's, unscreened. All electrons are taken to have one mean free path λ, which isn't calculated. Correlations that make electrons heavier are left out."], "values": {"plasma_frequency_eV": 4.13, "rms_fermi_velocity_1e5_m_per_s": 4.86, "resistivity_times_mean_free_path_1e-16_ohm_m2": 15.0, "lowest_plasma_frequency_eV": 3.26, "highest_plasma_frequency_eV": 4.51, "resistivity_times_mean_free_path_along_best_axis_1e-16_ohm_m2": 13.0, "resistivity_times_mean_free_path_along_worst_axis_1e-16_ohm_m2": 22.1}, "structure": {"cell": {"a": 4.545, "c": 21.415}, "sites": [["Mg", "6c", 0, 0, 0.1312], ["Hf", "6c", 0, 0, 0.3826], ["Ir", "3a", 0, 0, 0], ["Ir", "6c", 0, 0, 0.2575]], "relaxed_in": "r²SCAN", "starting_structure": "a calculated one from the Alexandria database"}, "ground_state": {"method": "r²SCAN", "program": "dft", "energy_above_hull_meV_per_atom": 63, "magnetic_order": "none"}, "notes_on_the_results": {"notes": ["The plasma frequency is 4.51 eV in the ab plane and 3.26 along c, with a root mean square of 4.13. On their own k-mesh, these sums have 0.51 states per eV and atom at the Fermi level.", "The resistivity times λ is 13.0 × 10⁻¹⁶ Ω m² in the ab plane and 22.1 along c, with a harmonic mean of 15.0."]}, "run_times": {"this_property": ["r²SCAN single point with band energies, 2 runs (7 atoms, 392 k-points): 15 s (bands at 80 k-points) and 21 s (bands at 169 k-points) on 4 vCPUs (AMD EPYC).", "r²SCAN single point with band energies, 3 runs (7 atoms, 392 k-points): from 11 s to 12 s (both of those: bands at 320 k-points) on 16 vCPUs (AMD EPYC), summing to 35 s.", "BoltzTraP2, band interpolation and Boltzmann transport, 3 runs (7 atoms, 3 bands): from 3 s (80 irreducible k-points) to 5 s (512 irreducible k-points) on 4 vCPUs (Intel Xeon), summing to 12 s.", "Together these used 13 vCPU-minutes."]}}